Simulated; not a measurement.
{"formula": "Y2Sc3Ir2", "space_group": "C2/m", "property": "plasma frequency and Fermi velocity", "method": {"name": "r²SCAN", "program": "The DFT code and BoltzTraP2 26.3.1", "known_error": "In our tests on 28 metals, its plasma frequencies missed the measured ones by 13% in the median and were mostly too high, most of all in the magnets Fe and FeSn, at 1.7 and 2.6 times the measured."}, "notes": ["BoltzTraP2 interpolated the bands from 1009 irreducible k-points. The sums over the Fermi surface are at 300 K, without spin–orbit coupling. The plasma frequency is Drude's, unscreened. All electrons are taken to have one mean free path λ, which isn't calculated. Correlations that make electrons heavier are left out.", "These are the figures of the magnetic order that is given, and can change much with that order."], "caution": "The crystal's structure or ground state is in some doubt; see the notes after the results.", "structure": {"cell": {"a": 11.397, "b": 3.804, "c": 8.359, "beta": 117.1}, "sites": [["Y", "4i", 0.3438, 0, 0.2036], ["Sc", "2a", 0, 0, 0], ["Sc", "4i", 0.1266, 0, 0.4332], ["Ir", "4i", 0.337, 0, 0.7683]], "relaxed_in": "r²SCAN", "starting_structure": "a calculated one from the Alexandria database"}, "values": {"plasma_frequency_eV": 2.14, "rms_fermi_velocity_1e5_m_per_s": 2.19, "resistivity_times_mean_free_path_1e-16_ohm_m2": 25.4, "lowest_plasma_frequency_eV": 1.53, "highest_plasma_frequency_eV": 2.51, "resistivity_times_mean_free_path_along_best_axis_1e-16_ohm_m2": 18.0, "resistivity_times_mean_free_path_along_worst_axis_1e-16_ohm_m2": 46.6}, "ground_state": {"method": "r²SCAN", "program": "dft", "energy_above_hull_meV_per_atom": 55, "magnetic_order": "antiferromagnetic", "kind_of_order_is_decided_in_this_method": false}, "notes_on_the_results": {"notes": ["The plasma frequency is 2.51 eV along b, 2.26 at 17° from c and 1.53 at 17° from the normal to the bc plane, with a root mean square of 2.14. On their own k-mesh, these sums have 0.85 states per eV and atom at the Fermi level.", "The resistivity times λ is 18.0 × 10⁻¹⁶ Ω m² along b, 24.2 at 16° from c and 46.6 at 16° from the normal to the bc plane, with a harmonic mean of 25.4.", "The remaining notes are on the crystal's structure and ground state.", "The magnetic order is undecided, since the lowest states are too close to rank with confidence. DFT often gives a metal weak moments that the real one lacks, so this one's may not be real."]}, "run_times": {"this_property": ["r²SCAN single point with band energies, 6 runs (7 atoms, 540 k-points, spin-polarised): from 43 s (bands at 357 k-points) to 79 s (bands at 320 k-points) on 16 vCPUs (AMD EPYC), summing to 5.9 min.", "BoltzTraP2, band interpolation and Boltzmann transport, 3 runs (7 atoms, 14 bands): from 5 s (134 irreducible k-points) to 7 s (1,009 irreducible k-points) on 4 vCPUs (AMD EPYC), summing to 17 s.", "Together these used 96 vCPU-minutes."]}}